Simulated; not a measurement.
{"formula": "Rb2OsBr4F2", "space_group": "C2/m", "property": "orbital make-up of the electronic states", "method": {"name": "r²SCAN+rVV10, with Löwdin's projections of the states", "program": "our DFT code", "known_error": "In our tests on 61 crystals, our DFT code and VASP agreed within 0.05 eV on a centre and 1 point on a share nine times in ten, but another choice of orbitals often changes a share by 10 to 60% of itself, and typically moves a centre by 0.1 eV, or by 0.3 for an early metal's d and 0.7 for a metal's p."}, "notes": ["Our DFT code projects the states on free atoms' orbitals, made orthogonal by Löwdin's method, and our own script averages over energy, so counts and shares are approximate.", "A shell's centre is the mean energy of the middle 80% of its filled states, over all its element's atoms, and its marks are the means around their 10% and 90% points. Its count includes its share of the bonds, so a formally empty shell has one too.", "What a shell has below the lowest energy that is counted, as in the 2s bands of N, O and F, is left out, so its count can be short.", "Energies are from the valence-band top, and states are counted down to −12 eV, or −17 for Rb 4p. A shell may have gaps between its marks, so its centre is a mean and needn't be a level. Weight in a distant band can pull a mark far out, and the centre too.", "The shares of the highest filled and the lowest empty state are means over any states that are degenerate with them. Those within 0.3 eV can differ, since a flatter band nearby can outweigh that state.", "The rest of the states lies in shells that aren't named, such as most elements' outer s, or in no orbital, as between the atoms. Most metals' empty p shells aren't projected on, so their neighbours' counts and shares take in part of that weight.", "These states are calculated without spin–orbit coupling, which would split Br 4p, Os 5d and Rb 4p.", "The remaining notes are on the crystal's structure and ground state.", "Without a U, the gap in r²SCAN+rVV10 of a compound with moments on an open d shell can be several times too narrow.", "The magnetic orders were compared without spin–orbit coupling, which is strong on Os, and can change which is lowest.", "r²SCAN+rVV10 can choose the wrong magnetic order, or give one to a crystal that really has none."], "caution": "The crystal's structure or ground state is in some doubt; see the notes after the results.", "structure": {"cell": {"a": 11.827, "b": 7.356, "c": 7.308, "beta": 128.17}, "sites": [["Rb", "4i", 0.2507, 0, 0.6973], ["Os", "2a", 0, 0, 0], ["Br", "8j", 0.0339, 0.2404, 0.7947], ["F", "4i", 0.2015, 0, 0.2546]], "relaxed_in": "r²SCAN+rVV10", "starting_structure": "a calculated one from the Alexandria database"}, "values": {"filled_shells": {"Rb 4p": {"electrons_per_atom": 6.0, "centre_eV": -10.24, "lower_mark_eV": -10.3, "upper_mark_eV": -10.2}, "Os 5d": {"electrons_per_atom": 5.9, "centre_eV": -3.37, "lower_mark_eV": -6.6, "upper_mark_eV": -0.5}, "Br 4p": {"electrons_per_atom": 5.4, "centre_eV": -2.69, "lower_mark_eV": -4.8, "upper_mark_eV": -1.4}, "F 2p": {"electrons_per_atom": 5.5, "centre_eV": -5.34, "lower_mark_eV": -7.1, "upper_mark_eV": -3.1}}, "shares_within_0.3_eV_of_the_valence_band_top_percent": {"Os 5d": 62, "Br 4p": 36, "the rest": 2}, "shares_within_0.3_eV_of_the_conduction_band_bottom_percent": {"Os 5d": 75, "F 2p": 14, "Br 4p": 9, "the rest": 2}, "shares_of_the_highest_filled_state_percent": {"Os 5d": 61, "Br 4p": 38, "the rest": 1}, "shares_of_the_lowest_empty_state_percent": {"Os 5d": 75, "F 2p": 14, "Br 4p": 8, "the rest": 3}}, "ground_state": {"method": "r²SCAN+rVV10", "program": "our DFT code", "energy_above_hull_meV_per_atom": 8, "magnetic_order": "antiferromagnetic"}, "notes_on_the_results": {"notes": ["The highest energy at which Rb 4p holds most of the states is −10.14 eV, and the next band begins 2.60 eV above that.", "The remaining notes are on the crystal's structure and ground state.", "By the formula's charges, its Os has four 5d electrons, and in an octahedron spin–orbit coupling usually leaves such an ion with no moment (J = 0). So the real crystal may well have no moments on Os, and no order of them. In our tests K₂OsBr₆ and Ba₂YIrO₆ kept their moments even with the coupling, though both are really non-magnetic (Warzanowski et al., doi:10.1103/PhysRevB.108.125120, 2023; and Hammerath et al., arXiv:1707.06027, 2017)."]}, "run_times": {"this_property": ["Our DFT code, r²SCAN+rVV10 single point with density of states (18 atoms, 4×4×4 k-mesh, 384-point k-mesh for the density of states, spin-polarised): 1.8 min on 16 vCPUs (Intel Xeon)."]}}